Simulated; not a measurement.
{"formula": "Sr2TiPt4Ga3", "space_group": "P-4m2", "property": "electric field gradients and quadrupole couplings", "method": {"name": "r²SCAN", "program": "dft", "known_error": "These runs use the DFT code's usual PAW data, as the ground state did."}, "notes": ["The gradients are for atoms at rest. Vzz is the tensor's principal value of largest size. A coupling is the size of eQVzz/h, for the isotope's tabulated quadrupole moment Q (Stone, IAEA, INDC(NDS)-0833, 2021). A site's number counts its element's sites in the structure's order.", "Spin–orbit coupling is left out, which can move the gradients at and beside Pt. In our tests it moved some heavy elements' by next to nothing, and Bi's in Bi₂Se₃ by over half.", "The gradients are those of the magnetic state, whose order, uneven filling of the orbitals or slight distortion can give a site a gradient or an asymmetry that the structure's symmetry forbids. Where it makes a site's atoms differ, the largest is given. An NQR line leaves out the hyperfine field of that order, which would split it."], "caution": "Some of these results are doubtful; see the notes after them.", "values": {"sites": {"Sr": {"Vzz_1e21_V_per_m2": 2.15, "asymmetry": 0.33, "isotope": "87Sr", "quadrupole_coupling_size_MHz": 15.9, "highest_NQR_line_MHz": 2.63}, "Ti": {"Vzz_1e21_V_per_m2": 1.53, "asymmetry": 0.0, "isotope": "49Ti", "quadrupole_coupling_size_MHz": 9.11, "highest_NQR_line_MHz": 1.95}, "Pt1": {"Vzz_1e21_V_per_m2": 9.92, "asymmetry": 0.0, "Vzz_axis": "along c"}, "Pt2": {"Vzz_1e21_V_per_m2": 7.45, "asymmetry": 0.0, "Vzz_axis": "along c"}, "Pt3": {"Vzz_1e21_V_per_m2": 30.8, "asymmetry": 0.25, "Vzz_axis": "at right angles to c"}, "Ga1": {"Vzz_1e21_V_per_m2": -0.5, "asymmetry": 0.0, "isotope": "69Ga", "quadrupole_coupling_size_MHz": 2.08, "highest_NQR_line_MHz": 1.04}, "Ga2": {"Vzz_1e21_V_per_m2": -5.17, "asymmetry": 0.02, "isotope": "69Ga", "quadrupole_coupling_size_MHz": 21.4, "highest_NQR_line_MHz": 10.7}}}, "structure": {"cell": {"a": 4.21, "c": 11.088}, "sites": [["Sr", "2g", 0, 0.5, 0.2565], ["Ti", "1a", 0, 0, 0], ["Pt", "1c", 0.5, 0.5, 0.5], ["Pt", "1d", 0, 0, 0.5], ["Pt", "2g", 0, 0.5, 0.8628], ["Ga", "1b", 0.5, 0.5, 0], ["Ga", "2g", 0, 0.5, 0.6294]], "relaxed_in": "r²SCAN", "starting_structure": "a calculated one from the Alexandria database"}, "ground_state": {"method": "r²SCAN", "program": "dft", "energy_above_hull_meV_per_atom": 33, "magnetic_order": "antiferromagnetic"}, "notes_on_the_results": {"notes": ["At Pt2, a coarser mesh of k-points changes the gradient by 7%.", "By Löwdin's projections in the DFT code, Pt1's d orbitals hold 8.99 electrons, and dxy + dx²−y² − (dxz + dyz)/2 − dz² is −0.09, with z along the axis of Vzz; Pt2's d orbitals hold 8.99 electrons, and dxy + dx²−y² − (dxz + dyz)/2 − dz² is −0.09, with z along the axis of Vzz; Pt3's d orbitals hold 8.98 electrons, and dxy + dx²−y² − (dxz + dyz)/2 − dz² is +0.02, with z along the axis of Vzz. These counts move charge from anions to cations, so they compare only between sites with like neighbours, and to about 0.03 electron. A positive imbalance makes Vzz more positive, but uneven p orbitals, which aren't counted, often outweigh it.", "The gradient at Pt1, Pt2 and Pt3 is what is left of large parts that cancel.", "At Sr, Ti, Ga1 and Ga2, a coarser mesh of k-points may change the gradient by up to a quarter, or by 0.04 × 10²¹ V/m² where it is small.", "We haven't compared a gradient at Pt1, Pt2 and Pt3 with measurement, so the known error doesn't cover it.", "The remaining notes are on the crystal's structure and ground state.", "DFT often gives a metal weak moments that the real one lacks, so this one's may not be real.", "Spin–orbit coupling takes the ground state's density of states at the Fermi level from 0.42 to 0.51 per eV per atom.", "Spin–orbit coupling takes the ground state's largest spin moment from 0.30 to 0.19 μB."]}, "run_times": {"this_property": ["r²SCAN single point with electric field gradients (20 atoms, 512 k-points, spin-polarised): 2.5 min on 16 vCPUs (Intel Xeon).", "r²SCAN single point with electric field gradients on a coarser k-mesh as a check (20 atoms, 243 k-points, spin-polarised): 8.7 min on 4 vCPUs (Intel Xeon).", "r²SCAN single point (20 atoms, 243 k-points, spin-polarised): 2.6 min on 16 vCPUs (AMD EPYC).", "Together these used 1.9 vCPU-hours."]}}